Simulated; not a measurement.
{"formula": "LaAcBiN", "space_group": "P4/nmm", "property": "orbital make-up of the electronic states", "method": {"name": "r²SCAN+rVV10, with Löwdin's projections of the states", "program": "our DFT code", "known_error": "In our tests on 61 crystals, our DFT code and VASP agreed within 0.05 eV on a centre and 1 point on a share nine times in ten, but another choice of orbitals often changes a share by 10 to 60% of itself, and typically moves a centre by 0.1 eV, or by 0.3 for an early metal's d and 0.7 for a metal's p."}, "notes": ["Our DFT code projects the states on free atoms' orbitals, made orthogonal by Löwdin's method, and our own script averages over energy, so counts and shares are approximate.", "A shell's centre is the mean energy of the middle 80% of its filled states, over all its element's atoms, and its marks are the means around their 10% and 90% points. Its count includes its share of the bonds, so a formally empty shell has one too.", "What a shell has below the lowest energy that is counted, as in the 2s bands of N, O and F, is left out, so its count can be short.", "Energies are from the valence-band top, and states are counted down to −12 eV, or −17 for Bi 6s. A shell may have gaps between its marks, so its centre is a mean and needn't be a level. Weight in a distant band can pull a mark far out, and the centre too.", "The shares of the highest filled and the lowest empty state are means over any states that are degenerate with them. Those within 0.3 eV can differ, since a flatter band nearby can outweigh that state.", "The rest of the states lies in shells that aren't named, such as most elements' outer s, or in no orbital, as between the atoms. Most metals' empty p shells aren't projected on, so their neighbours' counts and shares take in part of that weight.", "The d shells of La and Ac are wide enough to take in part of the neighbours' states, so their weight in the filled states can be too high.", "The f shell of La is empty in the free atom, so its count is mixed in from other states, and its weight in the filled states depends much on the projection.", "The f shell of Ac is empty in the free atom, so its count is mixed in from other states, and its weight in the filled states depends much on the projection.", "These states are calculated without spin–orbit coupling, which would split Bi 6p, and could mix or swap the make-up of the band edges.", "The remaining notes are on the crystal's structure and ground state.", "Without spin–orbit coupling, the gap in r²SCAN+rVV10 of a compound of Pb, Bi or Po can be far wider than the real one, as it is in PbTe and Bi₂Te₃.", "With spin–orbit coupling a gap in r²SCAN+rVV10 is usually too narrow, so it needn't be nearer the real one than the gap without."], "values": {"filled_shells": {"La 5d": {"electrons_per_atom": 1.5, "centre_eV": -2.4, "lower_mark_eV": -5.8, "upper_mark_eV": -1.0}, "La 4f": {"electrons_per_atom": 0.2, "centre_eV": -1.82, "lower_mark_eV": -4.1, "upper_mark_eV": -0.6}, "Ac 6d": {"electrons_per_atom": 1.8, "centre_eV": -2.25, "lower_mark_eV": -8.1, "upper_mark_eV": -0.9}, "Ac 5f": {"electrons_per_atom": 0.4, "centre_eV": -2.24, "lower_mark_eV": -9.2, "upper_mark_eV": -0.5}, "Bi 6s": {"electrons_per_atom": 1.6, "centre_eV": -10.0, "lower_mark_eV": -10.4, "upper_mark_eV": -9.8}, "Bi 6p": {"electrons_per_atom": 3.7, "centre_eV": -1.47, "lower_mark_eV": -2.7, "upper_mark_eV": -0.7}, "N 2p": {"electrons_per_atom": 3.9, "centre_eV": -2.2, "lower_mark_eV": -3.1, "upper_mark_eV": -1.0}}, "shares_within_0.3_eV_of_the_valence_band_top_percent": {"Bi 6p": 45, "N 2p": 30, "Ac 5f": 10, "Ac 6d": 5, "La 5d": 4, "La 4f": 3, "the rest": 3}, "shares_within_0.3_eV_of_the_conduction_band_bottom_percent": {"La 5d": 76, "Ac 6d": 12, "Bi 6p": 6, "Ac 5f": 2, "La 4f": 1, "N 2p": 1, "the rest": 1}, "shares_of_the_highest_filled_state_percent": {"Bi 6p": 57, "N 2p": 22, "Ac 5f": 17, "Ac 6d": 1, "La 5d": 1, "the rest": 2}, "shares_of_the_lowest_empty_state_percent": {"Ac 6d": 84, "La 5d": 12, "the rest": 4}}, "structure": {"origin_choice": 2, "cell": {"a": 4.87, "c": 9.785}, "sites": [["La", "2a", 0.75, 0.25, 0], ["Ac", "2c", 0.25, 0.25, 0.3271], ["Bi", "2c", 0.25, 0.25, 0.7036], ["N", "2c", 0.25, 0.25, 0.0813]], "relaxed_in": "r²SCAN+rVV10", "starting_structure": "a calculated one from the Alexandria database"}, "ground_state": {"method": "r²SCAN+rVV10", "program": "our DFT code", "energy_above_hull_meV_per_atom": 0, "magnetic_order": "none"}, "notes_on_the_results": {"notes": ["The remaining notes are on the crystal's structure and ground state.", "Spin–orbit coupling takes the ground state's density of states at the Fermi level from 0.00 to 0.05 per eV per atom."]}, "run_times": {"this_property": ["Our DFT code, r²SCAN+rVV10 single point with density of states (8 atoms, 108 k-points, 864-point k-mesh for the density of states): 31 s on 16 vCPUs (Intel Xeon)."]}}